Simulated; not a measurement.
{"formula": "La4Cu3MoO12", "space_group": "P2_1/m", "property": "magnetic ground state among collinear orders", "method": {"name": "r²SCAN", "program": "dft", "known_error": "On insulators without a U in our tests, it told rightly whether a magnet has a net moment or is an antiferromagnet in 124 of 135, missed measured ordered moments by 0.4 μB on average, and gave an order to 9 of 22 that really have none. Its competing phases and elements may have used one too. Put on one zero, their energies agreed within 0.13 meV per atom in nine of ten, but about one magnetic run in fifty ended in another state."}, "notes": ["The moments are spins alone, and a site's is that within a sphere whose radius is about 0.4 of its atom's shortest bond.", "A label such as Cu3 counts that element's sites, in the structure's order."], "caution": "Some of these results are doubtful; see the notes after them.", "structure": {"cell": {"a": 6.904, "b": 10.875, "c": 7.952, "beta": 90.02}, "sites": [["La", "4f", 0.2384, 0.0008, 0.1304], ["La", "4f", 0.2498, 0.5033, 0.6202], ["Cu", "2e", 0.1093, 0.25, 0.8376], ["Cu", "2e", 0.1104, 0.25, 0.4139], ["Cu", "2e", 0.5403, 0.25, 0.6335], ["Mo", "2e", 0.5816, 0.25, 0.1214], ["O", "2e", 0.2577, 0.25, 0.6259], ["O", "2e", 0.3175, 0.25, 0.1237], ["O", "2e", 0.7132, 0.25, 0.3192], ["O", "2e", 0.7132, 0.25, 0.9233], ["O", "4f", 0.0823, 0.0839, 0.8714], ["O", "4f", 0.0844, 0.0851, 0.3787], ["O", "4f", 0.4155, 0.5847, 0.3727], ["O", "4f", 0.4181, 0.5752, 0.8778]], "relaxed_in": "r²SCAN", "starting_structure": "a measured one from the Crystallography Open Database"}, "values": {"magnetic_order": "antiferromagnetic", "kind_of_order_is_decided_in_this_method": false, "net_moment_μB_per_formula_unit": 0.0, "site_moments_μB": {"Cu3": [0.5, -0.5], "Cu1": [0.56, -0.56], "Cu2": [0.55, -0.55], "O1": [0.17, -0.17], "O7": [0.05, -0.05], "O5": [0.05, -0.05], "O6": [0.06, -0.06]}, "list_of_orders": [{"order": "spins opposed in all of the Cu1–Cu3 pairs at 3.36 Å, all at 4.30 Å, all of the Cu1–Cu2 pairs at 4.54 Å and none of the Cu2–Cu2 pairs at 5.83 Å", "energy_meV_per_magnetic_atom": -65}, {"order": "the ground state's order (spins opposed in all of the Cu1–Cu3 pairs at 3.36 Å, all at 4.30 Å, none of the Cu1–Cu2 pairs at 4.54 Å and all of the Cu2–Cu2 pairs at 5.83 Å)", "energy_meV_per_magnetic_atom": -65}, {"order": "spins opposed in all of the Cu1–Cu3 pairs at 3.36 Å, all at 4.30 Å, all of the Cu1–Cu2 pairs at 4.54 Å and half of the Cu2–Cu2 pairs at 5.83 Å", "energy_meV_per_magnetic_atom": -65}, {"order": "parallel spins", "energy_meV_per_magnetic_atom": 0}]}, "ground_state": {"method": "r²SCAN", "program": "dft", "energy_above_hull_meV_per_atom": 21}, "notes_on_the_results": {"notes": ["By their coarse meshes of k-points, the list's energies can be several meV off.", "The crystal's relaxation began in space group Pm with 40 atoms in the primitive cell, and ended within 0.03 Å of the higher symmetry of space group P2_1/m.", "The magnetic order is undecided, since the lowest states are too close to rank with confidence. One of them has a net moment of 1.0 μB per formula unit, and the values are for another. Spins are parallel out to 3.37 Å, and opposed in all of the Cu1–Cu3 pairs at 3.39 Å and in all of the Cu2–Cu3 pairs at 3.44 Å. The spins form alternating (001) layers, 1.8 to 2.6 Å apart.", "No state is clearly lower than this one, of those found from 43 collinear starts. The list's distances and energies, per Cu, are from rougher runs with fewer k-points, on the structure relaxed from parallel spins. With the two compared states relaxed and with the full k-points, this state lies 69 meV per Cu below parallel spins. The list leaves out further states, from −65 up.", "By our own fit to the orders' energies, the couplings compete. So a non-collinear order, which this search leaves out, is likely to be lower.", "Without a U, the gap in r²SCAN of a compound with moments on an open d shell can be several times too narrow."]}}